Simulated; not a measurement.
{"formula": "La2Mg2Ru", "space_group": "I4/mmm", "property": "electric field gradients and quadrupole couplings", "method": {"name": "r²SCAN", "program": "dft", "known_error": "In our tests on 74 crystals, 83 quadrupole couplings of various elements lay typically 10% from the measured ones, and within 25% four times in five, though small ones can be far off."}, "notes": ["The gradients are for atoms at rest. Vzz is the tensor's principal value of largest size. A coupling is the size of eQVzz/h, for the isotope's tabulated quadrupole moment Q (Stone, IAEA, INDC(NDS)-0833, 2021)."], "caution": "Some of these results are doubtful; see the notes after them.", "values": {"sites": {"La": {"Vzz_1e21_V_per_m2": -6.51, "asymmetry": 0.0, "Vzz_axis": "along c", "isotope": "139La", "quadrupole_coupling_size_MHz": 32.4, "highest_NQR_line_MHz": 6.94}, "Mg": {"Vzz_1e21_V_per_m2": 0.31, "asymmetry": 0.0, "isotope": "25Mg", "quadrupole_coupling_size_MHz": 1.47, "highest_NQR_line_MHz": 0.442}, "Ru": {"Vzz_1e21_V_per_m2": 3.91, "asymmetry": 0.0, "isotope": "101Ru", "quadrupole_coupling_size_MHz": 43.5, "highest_NQR_line_MHz": 13.0}}}, "structure": {"cell": {"a": 3.535, "c": 21.11}, "sites": [["La", "4e", 0, 0, 0.4173], ["Mg", "4e", 0, 0, 0.2088], ["Ru", "2a", 0, 0, 0]], "relaxed_in": "r²SCAN", "starting_structure": "a guess, made by putting other elements into another crystal's structure, and relaxing or resizing it with learned potentials"}, "ground_state": {"method": "r²SCAN", "program": "dft", "energy_above_hull_meV_per_atom": 96, "magnetic_order": "none"}, "notes_on_the_results": {"notes": ["At Mg and Ru, a coarser mesh of k-points may change the gradient by up to a quarter, or by 0.04 × 10²¹ V/m² where it is small."]}, "run_times": {"this_property": ["r²SCAN single point with electric field gradients, 2 runs (5 atoms): 20 s (1,600 k-points) and 31 s (3,125 k-points) on 4 vCPUs (Intel Xeon)."]}}